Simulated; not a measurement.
{"formula": "Na2CaMoF8", "space_group": "Pmmm", "property": "effective masses", "method": {"name": "r²SCAN+U without spin–orbit coupling or phonons, as the bare bands' conductivity masses, averaged over each edge's carriers at 300 K", "program": "The DFT code and BoltzTraP2 26.3.1"}, "notes": ["A carrier's mass is the harmonic mean over directions.", "The distance to the next band is the least at one k-point, among the states within 0.1 eV of the edge.", "A density-of-states mass is that of one band with both spins which would hold as many carriers.", "The moments are held in their order, which a real crystal may have lost at 300 K. Another order, even of nearly the same energy, can halve or double a heavy mass.", "Values are capped at 50 mₑ. A heavier mass is only rough, and the interpolation's noise can make it far too light.", "These masses can depend strongly on the U, and with the same U two codes differed by a quarter in one of our tests. Real carriers in such a crystal may hop as small polarons, which are left out.", "Coordinates of k are in the reciprocal axes of the conventional cell.", "The remaining notes are on the crystal's structure and ground state.", "The gap in r²SCAN+U may be too narrow, but a U on Mo or W can also open a gap in a crystal that is really a metal.", "r²SCAN+U can choose the wrong magnetic order, or give one to a crystal that really has none."], "caution": "Some of these results are doubtful; see the notes after them.", "structure": {"cell": {"a": 3.62, "b": 5.447, "c": 7.548}, "sites": [["Na", "2q", 0, 0, 0.2374], ["Ca", "1f", 0.5, 0.5, 0], ["Mo", "1h", 0.5, 0.5, 0.5], ["F", "2m", 0, 0.2529, 0], ["F", "2n", 0, 0.2901, 0.5], ["F", "4v", 0.5, 0.2759, 0.2852]], "relaxed_in": "r²SCAN+U (U = 2.7 eV on Mo)", "starting_structure": "a calculated one from the Alexandria database"}, "values": {"electron_mass_mₑ": 2.0, "electron_masses_by_direction_mₑ": {"along a": 0.68, "along b": 25, "along c": "over 50"}, "electron_density_of_states_mass_mₑ": 3.7, "effective_density_of_conduction_states_at_300_K_per_cm3": 1.8e+20, "conduction_bottom_at": "zone-boundary point k = (0.5, 0.5, 0)", "distance_to_the_next_conduction_band_of_its_spin_eV": 1.39, "distance_to_the_conduction_bottom_of_the_other_spin_eV": 0.93, "hole_mass_mₑ": 6.9, "hole_masses_by_direction_mₑ": {"along a": 4.0, "along c": 9.9, "along b": 12}, "hole_density_of_states_mass_mₑ": 4.6, "effective_density_of_valence_states_at_300_K_per_cm3": 2.5e+20, "valence_top_at": "zone-boundary point k = (0.5, 0.5, 0)", "distance_to_the_next_valence_band_of_its_spin_eV": 0.16, "distance_to_the_valence_top_of_the_other_spin_eV": 0.6}, "ground_state": {"method": "r²SCAN+U", "program": "dft", "energy_above_hull_meV_per_atom": 40, "magnetic_order": "ferromagnetic", "kind_of_order_is_decided_in_this_method": false}, "notes_on_the_results": {"notes": ["Electrons, whose edge lies at the zone-boundary point k = (0.5, 0.5, 0): 0.68 mₑ along a, 25.4 along b and 190 along c, with a harmonic mean of 1.99. Their density-of-states mass, that of one band with both spins which would hold as many carriers as all their valleys do, is 3.71 mₑ. At the edge's own wavevector, the next band of its spin lies 1.66 eV higher. Among the states within 0.1 eV of the edge, that vertical distance falls to about 1.39 eV. The other spin's edge lies about 0.93 eV higher.", "The remaining notes are on the crystal's structure and ground state.", "The magnetic order is undecided, since the lowest states are too close to rank with confidence.", "The gap depends on the order: in r²SCAN+U and on the same k-points, another state, with opposed spins and no net moment, has a gap that is 0.08 eV wider.", "A U works against bonds between atoms of Mo or W, and favours moments in their place. In this crystal, atoms of Mo or W have moments, and their polyhedra share edges or faces. Not all such neighbours really bond. But if these do, their moments, their couplings and the gap may be false, and a form with shorter bonds may be more stable."], "on_the_method": {"known_error": "We have no test on magnets or on bands as narrow as its holes', whose masses depend strongly on the functional and the U, and whose real carriers often hop as small polarons."}}, "run_times": {"this_property": ["r²SCAN+U single point with band energies, 5 runs (12 atoms, 256 k-points, spin-polarised): from 17 s (bands at 253 k-points) to 32 s (bands at 279 k-points) on 16 vCPUs (Intel Xeon), summing to 2.0 min.", "BoltzTraP2, band interpolation and Boltzmann transport (12 atoms, 3 bands, 579 irreducible k-points): 8 s on 4 vCPUs (AMD EPYC).", "Together these used 32 vCPU-minutes."]}}